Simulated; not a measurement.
{"formula": "MgAs2Te4", "space_group": "R-3m", "property": "effective masses", "method": {"name": "r²SCAN+rVV10 without spin–orbit coupling or phonons, as the bare bands' conductivity masses, averaged over each edge's carriers at 300 K", "program": "The DFT code and BoltzTraP2 26.3.1", "known_error": "In our tests against HSE06 with spin–orbit coupling, r²SCAN's mean masses were 8% off for the electrons of 12 semiconductors and 13% off for the holes of nine, which were mostly too light."}, "notes": ["A carrier's mass is the harmonic mean over directions.", "The distance to the next band is the least at one k-point, among the states within 0.1 eV of the edge.", "Spin–orbit coupling on its heavy atoms can change the masses markedly.", "Coordinates of k are in the reciprocal axes of the conventional cell.", "The remaining notes are on the crystal's structure and ground state.", "Without spin–orbit coupling, a narrow gap in r²SCAN+rVV10 of a compound of Sb, Te, Hg or Tl can be too wide as well as too narrow."], "caution": "Some of these results are doubtful; see the notes after them.", "structure": {"cell": {"a": 4.106, "c": 40.143}, "sites": [["Mg", "3a", 0, 0, 0], ["As", "6c", 0, 0, 0.423], ["Te", "6c", 0, 0, 0.1276], ["Te", "6c", 0, 0, 0.2904]], "relaxed_in": "r²SCAN+rVV10", "starting_structure": "a calculated one from the Alexandria database"}, "values": {"electron_mass_mₑ": 0.21, "electron_masses_by_direction_mₑ": {"in the ab plane": 0.19, "along c": 0.31}, "electron_density_of_states_mass_mₑ": 1.2, "effective_density_of_conduction_states_at_300_K_per_cm3": 3.2e+19, "conduction_bottom_at": "near k = (0, 0.16, 0.86)", "distance_to_the_next_conduction_band_eV": 0.42, "hole_mass_mₑ": 0.84, "hole_masses_by_direction_mₑ": {"in the ab plane": 0.62, "along c": 2.6}, "hole_density_of_states_mass_mₑ": 3.2, "effective_density_of_valence_states_at_300_K_per_cm3": 1.5e+20, "valence_top_at": "near k = (0.02, 0.07, 1.22)", "distance_to_the_next_valence_band_eV": 0.11}, "ground_state": {"method": "r²SCAN+rVV10", "program": "dft", "energy_above_hull_meV_per_atom": 55, "magnetic_order": "none"}, "notes_on_the_results": {"notes": ["The conduction band comes within 0.02 eV of its bottom at a point near k = (0, 0.45, 0.03) too.", "With spin–orbit coupling the conduction bottom is at Γ, so the electrons' masses may differ from these."]}, "run_times": {"this_property": ["r²SCAN+rVV10 single point with band energies, 2 runs (7 atoms, 128 k-points): 10 s (bands at 30 k-points) and 10 s (bands at 2 k-points) on 4 vCPUs (AMD EPYC).", "r²SCAN+rVV10 single point with band energies, 5 runs (7 atoms, 128 k-points): from 7 s (bands at 244 k-points) to 13 s (bands at 320 k-points) on 16 vCPUs (AMD EPYC), summing to 46 s.", "BoltzTraP2, band interpolation and Boltzmann transport (7 atoms, 5 bands, 695 irreducible k-points): 16 s on 4 vCPUs (AMD EPYC).", "Together these used 15 vCPU-minutes."]}}